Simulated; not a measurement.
{"material": "Ca on ZnS(001)", "family": "semiconductors under one contact", "design": {"semiconductor": "ZnS", "face": "(001)", "contact": "Ca"}, "name": "Ca on ZnS(001)", "semiconductor": "ZnS", "semiconductor_face": "(001)", "contact": "Ca", "contact_structure": "fcc", "contact_space_group": "Fm-3m", "spin": "none, so any magnetic order is left out", "terminating_element": null, "segregated_element": null, "method": "Periodic cells of alternating semiconductor and contact, each with two interfaces and its own orientation of the contact, which takes the strain. The learned potential PET-MAD chose each cell's endings and arrangement. Our DFT code then relaxed all but the semiconductor's middle in r²SCAN (PAW, 480 eV). That build's own runs of the bulk crystals set its energies and levels against tables of the crystals' lattices, energies of formation and HSE06 band edges. Those tables and the comparison with measurements were made beforehand, with older builds of our DFT code. A barrier joins r²SCAN's Fermi level to the bulk's HSE06 band edges through the electrostatic potential in that middle, with spin–orbit coupling in the valence edge. It and the interface energy are means of the cell's two interfaces. The interface energy is against the bulk semiconductor and the strained contact, whose strain energy is the learned potential's, at the chemical potentials given, which are in the middle of any range that is left free, and against the pure element for any added atoms. That with no reservoir has each cell at the potentials that favour it least, of those that the two crystals allow. A relaxation has settled once its forces are under 0.12 eV/Å and the next step promises under 0.03 eV, or once they are under 0.35 eV/Å and two steps have gained under 0.03 eV.", "check_against_measurements": {"summary": "The calculated electron barriers were compared with 84 published values, for cleanly laid metals and a few silicides on 16 semiconductors, and their difference between two semiconductors under one contact was 0.42 eV off (root mean square), or 0.38 eV without two partly finished cases. Diamond, SiC, GaN and ZnO were then set aside, as their barriers had been 0.6 to 1.2 eV off in separate checks of changing the contact, and on the other eleven it was 0.30 eV off, against 0.58 eV for predicting none, with barriers that were 0.16 eV too low on average, and nearly 0.4 eV on ZnS, ZnTe and CdTe. The difference between two contacts on one III–V crystal was worse than predicting none, and so was that between two nitrides or other such compounds on Si or Ge. On Ge, counting a later comparison, six of the seven contacts that were calculated under 0.35 eV measure 0.49 to 0.60. The ordered alloys, InAs, GaSb, AlSb, AlP, BP, BAs, BeTe, CdSe, the polar faces of CdS, compound contacts on any of these but Si and Ge, hole barriers, interface energies and the effect of changing the face are unchecked.", "properties": {"electron barrier": {"bar": "missed, with an error in a change of 0.42 eV, against a bar of 0.40 and 1.50 for predicting no change, once two partly finished cases are counted", "least_change_taken_as_resolved": "0.45 eV"}}, "failed": {"a barrier's change between two contacts on one III–V crystal": "an error in a change of 0.22 eV, against a bar of 0.40 and 0.17 for predicting no change", "a barrier's change between two nitrides or other such compounds on Si or Ge": "an error in a change of 0.36 eV, against a bar of 0.40 and 0.26 for predicting no change"}}, "notes": ["every interface is clean and at 0 K; the search lets the outer 3 to 4 Å of each crystal mix, which for a reactive metal can take up most or all of the contact, as that may be only 11 Å thick", "the search is short and can miss the lowest arrangement, and the barriers have no image lowering or band bending", "the k-mesh is shifted to leave out the zone's centre, so states at a band's very edge aren't sampled; a negative barrier means that the Fermi level lies in the band, and its size is rough", "VASP supplied the band edges' small steps from the k-mesh to the true extrema, and the spin–orbit shift"], "caution": "Some of these results are doubtful; see the notes after them.", "electron_barrier_eV": 0.78, "hole_barrier_eV": 2.58, "hse06_band_gap_eV": 3.36, "interface_energy_J_per_m2": -5.66, "interface_energy_with_no_reservoir_J_per_m2": -4.63, "values_are": "means over the cells", "cells_without_a_result": 0, "barrier_standard_error_eV": 0.1, "barrier_standard_error_is": "from the 0.14 eV by which such a contact's cells usually scatter", "chemical_potentials_against_the_elements_eV": {"Zn": -0.98, "S": -0.98, "Ca": 0.0}, "cells": [{"contact_face": "(100)", "contact_strains_percent": [-3.2, -3.2], "area_angstrom2": 72.6, "formula": "Ca24S52Zn43", "electron_barrier_eV": 0.83, "hole_barrier_eV": 2.53, "interface_energy_J_per_m2": -5.43, "rough_electron_barriers_at_the_semiconductors_upper_and_lower_faces_from_the_field_in_its_middle_eV": null, "k_mesh": [4, 4, 1], "largest_force_eV_per_angstrom": 0.078, "relaxation_settled": true, "thickest_mixed_layer_angstrom": 8.7, "contact_atoms": 24, "contact_atoms_over_3.6_angstrom_from_the_semiconductors": 0, "structure_from_the_learned_potential": {"lattice_angstrom": [[3.81, 7.62, 0.0], [-7.62, 3.81, 0.0], [-1.539, -5.631, 36.517]], "species": ["S", "S", "S", "S", "S", "S", "Ca", "Ca", "Ca", "Ca", "S", "S", "Zn", "Zn", "Ca", "Ca", "Ca", "Zn", "Zn", "S", "S", "S", "Ca", "Ca", "Zn", "Zn", "Zn", "Zn", "Zn", "S", "S", "S", "S", "S", "Zn", "Zn", "Zn", "Zn", "Zn", "S", "S", "S", "S", "S", "Zn", "Zn", "Zn", "Zn", "Zn", "S", "S", "S", "S", "S", "Zn", "Zn", "Zn", "Zn", "Zn", "S", "S", "S", "S", "S", "Zn", "Zn", "Zn", "Zn", "Zn", "S", "S", "S", "S", "S", "Zn", "Zn", "Zn", "Zn", "Zn", "S", "S", "S", "S", "S", "Zn", "Zn", "Zn", "Zn", "Zn", "S", "S", "S", "S", "Ca", "Ca", "Ca", "S", "Ca", "Ca", "S", "S", "Zn", "Ca", "Zn", "Zn", "Ca", "Ca", "Ca", "Zn", "Ca", "S", "S", "Ca", "Ca", "Ca", "Ca", "Ca", "S", "S"], "cartesian_positions_angstrom": [[2.714, 5.986, -19.836], [-0.437, 4.541, -18.139], [0.234, 9.372, -19.535], [5.615, 8.695, -19.237], [-2.696, 7.323, -17.586], [-1.907, 5.241, -14.02], [-3.67, 7.135, -15.102], [3.504, 7.494, -15.178], [-0.08, 3.467, -15.445], [-3.494, 3.001, -14.625], [-5.543, 5.164, -15.307], [-1.064, 1.793, -13.412], [-2.225, 9.667, -13.264], [3.101, 5.021, -12.757], [-5.991, 5.161, -12.421], [-2.18, 7.094, -11.868], [1.747, 7.797, -11.386], [-0.632, 9.914, -11.36], [-3.165, 9.976, -10.945], [-0.209, 5.902, -10.455], [0.065, 1.995, -10.117], [-3.916, 5.659, -10.232], [1.918, 4.255, -10.044], [-1.608, 3.741, -11.559], [-1.357, 9.449, -9.011], [3.42, 6.712, -8.858], [-1.928, 5.789, -8.781], [-2.444, 2.047, -8.866], [-5.725, 5.506, -8.594], [1.928, 3.727, -7.402], [-5.755, 3.616, -7.387], [-1.931, 3.881, -7.456], [-1.877, 7.676, -7.464], [1.889, 7.768, -7.46], [-0.01, 7.595, -6.061], [-3.798, 3.817, -6.04], [-3.788, 7.621, -6.074], [-0.065, 0.018, -6.002], [0.003, 3.803, -6.096], [0.0, 9.525, -4.714], [-3.81, 5.715, -4.714], [-3.81, 9.525, -4.714], [0.0, 1.905, -4.714], [0.0, 5.715, -4.714], [1.905, 5.715, -3.368], [-1.905, 1.905, -3.368], [-1.905, 5.715, -3.368], [-1.905, 9.525, -3.368], [-5.715, 5.715, -3.368], [1.905, 7.62, -2.021], [-1.905, 3.81, -2.021], [-1.905, 7.62, -2.021], [-5.715, 3.81, -2.021], [-5.715, 7.62, -2.021], [-3.81, 7.62, -0.674], [0.0, 0.0, -0.674], [0.0, 3.81, -0.674], [0.0, 7.62, -0.674], [-3.81, 3.81, -0.674], [-3.81, 9.525, 0.674], [0.0, 1.905, 0.674], [0.0, 5.715, 0.674], [0.0, 9.525, 0.674], [-3.81, 5.715, 0.674], [-1.905, 5.715, 2.021], [-1.905, 9.525, 2.021], [-5.715, 5.715, 2.021], [1.905, 5.715, 2.021], [-1.905, 1.905, 2.021], [-1.905, 7.62, 3.368], [-5.715, 3.81, 3.368], [-5.715, 7.62, 3.368], [1.905, 7.62, 3.368], [-1.905, 3.81, 3.368], [0.0, 3.81, 4.714], [0.0, 7.62, 4.714], [-3.81, 3.81, 4.714], [-3.81, 7.62, 4.714], [0.0, 0.0, 4.714], [0.04, 5.696, 6.162], [-0.076, 9.54, 6.037], [-3.826, 5.685, 6.072], [-3.948, 9.515, 6.089], [0.189, 1.93, 6.047], [1.906, 6.844, 7.338], [-1.799, 1.598, 7.16], [-1.946, 5.572, 7.338], [-2.044, 9.348, 7.299], [-5.597, 5.589, 7.533], [-1.931, 3.556, 8.791], [-1.895, 7.434, 8.787], [-5.779, 3.46, 8.898], [-5.624, 6.98, 9.443], [-0.035, 5.183, 9.821], [0.187, 9.044, 9.412], [-3.728, 8.792, 10.516], [1.922, 6.944, 10.379], [-3.989, 4.806, 10.689], [-0.086, 1.373, 9.864], [-1.746, 5.798, 12.059], [-3.687, 2.324, 12.023], [-5.934, 8.05, 13.947], [0.517, 7.261, 12.774], [-4.289, 9.65, 13.573], [-6.028, 5.921, 12.87], [-1.336, 3.307, 13.186], [-5.251, 2.819, 14.306], [-3.063, 6.828, 14.384], [-7.713, 4.251, 12.888], [-5.412, 11.552, 15.832], [-0.601, 7.782, 15.203], [-2.637, 2.906, 15.619], [2.334, 9.003, 19.586], [-3.925, 4.154, 17.755], [-6.259, 6.944, 17.006], [-0.816, 6.729, 17.718], [-3.154, 9.589, 18.272], [0.274, 3.567, 19.692], [-7.16, 3.477, 20.79]]}, "structure_relaxed_in_r2scan": {"lattice_angstrom": [[3.81, 7.62, 0.0], [-7.62, 3.81, 0.0], [-1.554, -5.993, 37.063]], "species": ["S", "S", "S", "S", "S", "S", "Ca", "Ca", "Ca", "Ca", "S", "S", "Zn", "Zn", "Ca", "Ca", "Ca", "Zn", "Zn", "S", "S", "S", "Ca", "Ca", "Zn", "Zn", "Zn", "Zn", "Zn", "S", "S", "S", "S", "S", "Zn", "Zn", "Zn", "Zn", "Zn", "S", "S", "S", "S", "S", "Zn", "Zn", "Zn", "Zn", "Zn", "S", "S", "S", "S", "S", "Zn", "Zn", "Zn", "Zn", "Zn", "S", "S", "S", "S", "S", "Zn", "Zn", "Zn", "Zn", "Zn", "S", "S", "S", "S", "S", "Zn", "Zn", "Zn", "Zn", "Zn", "S", "S", "S", "S", "S", "Zn", "Zn", "Zn", "Zn", "Zn", "S", "S", "S", "S", "Ca", "Ca", "Ca", "S", "Ca", "Ca", "S", "S", "Zn", "Ca", "Zn", "Zn", "Ca", "Ca", "Ca", "Zn", "Ca", "S", "S", "Ca", "Ca", "Ca", "Ca", "Ca", "S", "S"], "cartesian_positions_angstrom": [[2.862, 6.106, -20.24], [-0.446, 4.421, -18.928], [0.352, 8.623, -19.894], [5.71, 8.934, -19.449], [-2.629, 7.472, -17.784], [-2.048, 5.09, -14.038], [-3.782, 7.045, -15.339], [3.364, 7.368, -15.226], [-0.089, 3.381, -15.434], [-3.584, 2.878, -14.671], [-5.648, 4.998, -15.267], [-1.138, 1.666, -13.35], [-2.214, 9.666, -13.002], [3.17, 4.889, -12.791], [-6.01, 5.099, -12.455], [-2.177, 6.913, -11.99], [1.846, 7.721, -11.296], [-0.648, 9.872, -11.024], [-3.225, 9.689, -10.779], [-0.206, 5.861, -10.455], [0.113, 1.922, -10.146], [-3.885, 5.583, -10.211], [1.902, 4.116, -10.186], [-1.636, 3.652, -11.565], [-1.737, 9.564, -8.8], [3.224, 6.426, -8.72], [-1.925, 5.788, -8.8], [-2.695, 2.071, -8.942], [-5.739, 5.475, -8.603], [1.943, 3.764, -7.454], [-5.709, 3.713, -7.22], [-1.922, 3.844, -7.502], [-1.889, 7.64, -7.42], [1.88, 7.81, -7.47], [0.005, 7.591, -6.07], [-3.716, 3.825, -6.021], [-3.809, 7.611, -6.081], [-0.084, 0.032, -6.005], [0.014, 3.798, -6.137], [0.0, 9.525, -4.714], [-3.81, 5.715, -4.714], [-3.81, 9.525, -4.714], [0.0, 1.905, -4.714], [0.0, 5.715, -4.714], [1.905, 5.715, -3.368], [-1.905, 1.905, -3.368], [-1.905, 5.715, -3.368], [-1.905, 9.525, -3.368], [-5.715, 5.715, -3.368], [1.905, 7.62, -2.021], [-1.905, 3.81, -2.021], [-1.905, 7.62, -2.021], [-5.715, 3.81, -2.021], [-5.715, 7.62, -2.021], [-3.81, 7.62, -0.674], [0.0, 0.0, -0.674], [0.0, 3.81, -0.674], [0.0, 7.62, -0.674], [-3.81, 3.81, -0.674], [-3.81, 9.525, 0.674], [0.0, 1.905, 0.674], [0.0, 5.715, 0.674], [0.0, 9.525, 0.674], [-3.81, 5.715, 0.674], [-1.905, 5.715, 2.021], [-1.905, 9.525, 2.021], [-5.715, 5.715, 2.021], [1.905, 5.715, 2.021], [-1.905, 1.905, 2.021], [-1.905, 7.62, 3.368], [-5.715, 3.81, 3.368], [-5.715, 7.62, 3.368], [1.905, 7.62, 3.368], [-1.905, 3.81, 3.368], [0.0, 3.81, 4.714], [0.0, 7.62, 4.714], [-3.81, 3.81, 4.714], [-3.81, 7.62, 4.714], [0.0, 0.0, 4.714], [0.084, 5.715, 6.155], [-0.084, 9.532, 5.995], [-3.788, 5.687, 6.065], [-3.999, 9.531, 6.077], [0.199, 1.926, 6.056], [1.89, 6.836, 7.47], [-1.839, 1.62, 7.084], [-1.885, 5.541, 7.352], [-2.087, 9.302, 7.249], [-5.536, 5.476, 7.534], [-1.931, 3.507, 8.718], [-1.955, 7.455, 8.69], [-5.714, 3.44, 8.777], [-5.609, 6.806, 9.542], [-0.047, 4.915, 10.102], [0.149, 8.966, 9.39], [-3.609, 8.465, 10.742], [1.912, 6.731, 10.23], [-4.027, 4.682, 10.694], [-0.19, 1.175, 9.626], [-1.901, 6.038, 11.931], [-3.799, 2.242, 11.93], [-5.859, 8.073, 13.388], [0.456, 7.292, 12.825], [-4.33, 9.826, 13.598], [-6.453, 6.287, 11.975], [-1.519, 3.424, 13.187], [-5.254, 2.911, 14.312], [-3.055, 6.929, 14.613], [-7.647, 4.364, 12.724], [-5.173, 11.632, 15.987], [-0.504, 8.004, 15.284], [-3.182, 4.362, 14.925], [2.424, 8.671, 19.445], [-3.63, 3.829, 17.495], [-6.257, 6.958, 17.765], [-0.737, 6.802, 17.736], [-3.087, 9.444, 18.414], [0.259, 3.226, 20.395], [-7.306, 3.04, 20.904]]}}, {"contact_face": "(100)", "contact_strains_percent": [-3.2, -3.2], "area_angstrom2": 58.1, "formula": "Ca18S44Zn36", "electron_barrier_eV": 0.73, "hole_barrier_eV": 2.63, "interface_energy_J_per_m2": -5.9, "k_mesh": [4, 4, 1], "largest_force_eV_per_angstrom": 0.032, "relaxation_settled": true, "thickest_mixed_layer_angstrom": 6.7, "contact_atoms": 18, "contact_atoms_over_3.6_angstrom_from_the_semiconductors": 0, "structure_from_the_learned_potential": {"lattice_angstrom": [[7.62, -0.0, 0.0], [-0.0, 7.62, 0.0], [5.58, -2.38, 35.723]], "species": ["S", "S", "S", "S", "Ca", "S", "Ca", "S", "S", "Ca", "Ca", "Zn", "S", "Zn", "Ca", "S", "Zn", "S", "Ca", "Zn", "Zn", "Zn", "Zn", "S", "S", "S", "S", "Zn", "Zn", "Zn", "Zn", "Zn", "S", "S", "S", "S", "Zn", "Zn", "Zn", "Zn", "S", "S", "S", "S", "Zn", "Zn", "Zn", "Zn", "S", "S", "S", "S", "Zn", "Zn", "Zn", "Zn", "S", "S", "S", "S", "Zn", "Zn", "Zn", "Zn", "S", "S", "S", "S", "Zn", "Zn", "Zn", "Zn", "S", "S", "S", "S", "Zn", "Zn", "Zn", "Zn", "Ca", "Ca", "Ca", "Ca", "S", "S", "S", "S", "Ca", "Ca", "Ca", "Ca", "S", "S", "Ca", "Ca", "Ca", "Ca"], "cartesian_positions_angstrom": [[0.015, 3.062, -16.533], [3.887, 6.864, -17.784], [0.06, 6.811, -17.388], [1.658, 2.288, -19.458], [4.024, 6.735, -14.206], [2.335, 4.774, -14.728], [0.285, 6.733, -14.367], [2.155, 1.077, -13.98], [5.862, 1.118, -14.056], [4.013, 3.119, -13.198], [0.257, 3.083, -13.853], [6.084, 5.141, -12.776], [3.975, 5.899, -11.616], [2.05, 4.394, -11.214], [2.078, 0.301, -11.222], [3.872, 2.107, -10.201], [7.716, 5.819, -10.98], [0.018, 1.732, -9.924], [5.777, 0.299, -11.28], [6.803, 3.575, -11.022], [1.434, 5.751, -8.916], [2.004, 2.031, -8.612], [6.274, 5.516, -8.949], [1.934, 0.013, -7.456], [5.69, -0.142, -7.476], [5.704, 3.83, -7.366], [1.91, 3.947, -7.403], [3.8, 3.83, -6.026], [3.82, -0.028, -6.066], [7.631, 3.81, -6.03], [7.61, -0.003, -6.09], [5.672, 1.89, -8.537], [3.81, 5.715, -4.714], [3.81, 1.905, -4.714], [7.62, 5.715, -4.714], [7.62, 1.905, -4.714], [5.715, 1.905, -3.368], [5.715, 5.715, -3.368], [1.905, 1.905, -3.368], [1.905, 5.715, -3.368], [5.715, 3.81, -2.021], [5.715, 7.62, -2.021], [1.905, 3.81, -2.021], [1.905, 7.62, -2.021], [0.0, 0.0, -0.674], [-0.0, 3.81, -0.674], [3.81, -0.0, -0.674], [3.81, 3.81, -0.674], [-0.0, 1.905, 0.674], [-0.0, 5.715, 0.674], [3.81, 1.905, 0.674], [3.81, 5.715, 0.674], [1.905, 5.715, 2.021], [1.905, 1.905, 2.021], [5.715, 5.715, 2.021], [5.715, 1.905, 2.021], [1.905, 7.62, 3.368], [1.905, 3.81, 3.368], [5.715, 7.62, 3.368], [5.715, 3.81, 3.368], [3.81, 3.81, 4.714], [3.81, -0.0, 4.714], [0.0, 3.81, 4.714], [0.0, -0.0, 4.714], [3.784, 5.726, 6.098], [3.775, 1.898, 6.091], [0.028, 5.724, 6.078], [0.027, 1.891, 6.056], [5.726, 1.85, 7.324], [1.881, 1.88, 7.456], [1.898, 5.744, 7.476], [5.725, 5.774, 7.351], [1.791, 3.79, 8.867], [5.71, 3.795, 8.662], [5.789, 0.018, 8.815], [1.884, 0.014, 8.924], [-0.086, 7.217, 10.683], [3.881, 6.729, 9.92], [-0.2, 4.711, 10.04], [3.861, 4.264, 10.117], [5.664, 1.985, 10.837], [2.024, 1.893, 11.104], [5.475, 5.514, 12.415], [1.95, 5.42, 11.999], [5.593, 3.169, 14.171], [1.714, 2.937, 13.869], [4.023, 7.883, 12.068], [2.012, 6.35, 14.446], [7.388, 0.979, 13.814], [3.505, 0.982, 14.685], [3.629, 4.51, 15.608], [0.01, 4.776, 15.477], [2.09, 0.695, 17.662], [5.447, -0.908, 15.332], [11.252, 2.49, 18.994], [11.393, 6.444, 18.754], [7.539, 2.36, 18.302], [7.643, 6.504, 18.784]]}, "structure_relaxed_in_r2scan": {"lattice_angstrom": [[7.62, 0.0, 0.0], [0.0, 7.62, 0.0], [3.687, -2.952, 35.095]], "species": ["S", "S", "S", "S", "Ca", "S", "Ca", "S", "S", "Ca", "Ca", "Zn", "S", "Zn", "Ca", "S", "Zn", "S", "Ca", "Zn", "Zn", "Zn", "Zn", "S", "S", "S", "S", "Zn", "Zn", "Zn", "Zn", "Zn", "S", "S", "S", "S", "Zn", "Zn", "Zn", "Zn", "S", "S", "S", "S", "Zn", "Zn", "Zn", "Zn", "S", "S", "S", "S", "Zn", "Zn", "Zn", "Zn", "S", "S", "S", "S", "Zn", "Zn", "Zn", "Zn", "S", "S", "S", "S", "Zn", "Zn", "Zn", "Zn", "S", "S", "S", "S", "Zn", "Zn", "Zn", "Zn", "Ca", "Ca", "Ca", "Ca", "S", "S", "S", "S", "Ca", "Ca", "Ca", "Ca", "S", "S", "Ca", "Ca", "Ca", "Ca"], "cartesian_positions_angstrom": [[0.129, 2.996, -17.103], [3.968, 6.828, -17.187], [0.139, 6.84, -17.144], [2.04, 4.917, -20.067], [3.979, 6.722, -14.371], [2.1, 4.836, -14.479], [0.202, 6.789, -14.329], [2.094, 1.098, -13.987], [5.807, 1.121, -14.137], [3.933, 3.127, -13.284], [0.135, 3.048, -14.192], [6.064, 5.071, -12.712], [3.991, 5.891, -11.653], [2.008, 4.595, -11.323], [2.086, 0.326, -11.29], [3.86, 2.084, -10.182], [7.644, 5.906, -10.897], [0.02, 1.664, -9.907], [5.734, 0.407, -11.399], [7.168, 3.491, -11.194], [1.476, 5.777, -8.924], [2.018, 2.004, -8.632], [6.28, 5.575, -8.882], [1.93, 0.002, -7.426], [5.689, -0.124, -7.439], [5.704, 3.822, -7.391], [1.906, 3.935, -7.426], [3.796, 3.832, -6.051], [3.815, -0.025, -6.062], [7.625, 3.805, -6.054], [7.611, 0.006, -6.089], [5.639, 1.878, -8.593], [3.81, 5.715, -4.714], [3.81, 1.905, -4.714], [7.62, 5.715, -4.714], [7.62, 1.905, -4.714], [5.715, 1.905, -3.368], [5.715, 5.715, -3.368], [1.905, 1.905, -3.368], [1.905, 5.715, -3.368], [5.715, 3.81, -2.021], [5.715, 7.62, -2.021], [1.905, 3.81, -2.021], [1.905, 7.62, -2.021], [0.0, 0.0, -0.674], [0.0, 3.81, -0.674], [3.81, 0.0, -0.674], [3.81, 3.81, -0.674], [0.0, 1.905, 0.674], [0.0, 5.715, 0.674], [3.81, 1.905, 0.674], [3.81, 5.715, 0.674], [1.905, 5.715, 2.021], [1.905, 1.905, 2.021], [5.715, 5.715, 2.021], [5.715, 1.905, 2.021], [1.905, 7.62, 3.368], [1.905, 3.81, 3.368], [5.715, 7.62, 3.368], [5.715, 3.81, 3.368], [3.81, 3.81, 4.714], [3.81, 0.0, 4.714], [0.0, 3.81, 4.714], [0.0, 0.0, 4.714], [3.814, 5.716, 6.075], [3.812, 1.908, 6.055], [0.003, 5.717, 6.074], [0.003, 1.905, 6.054], [5.718, 1.912, 7.397], [1.907, 1.912, 7.398], [1.908, 5.722, 7.433], [5.72, 5.721, 7.434], [1.912, 3.78, 8.797], [5.724, 3.778, 8.797], [5.727, 0.047, 8.795], [1.908, 0.046, 8.796], [0.006, 7.183, 10.284], [3.821, 6.698, 9.851], [0.006, 4.752, 9.86], [3.822, 4.27, 10.286], [5.724, 1.925, 11.135], [1.916, 1.922, 11.116], [5.723, 5.734, 12.066], [1.921, 5.734, 12.056], [7.635, 3.638, 12.138], [1.939, 1.969, 15.04], [3.819, 7.83, 12.132], [1.932, 5.767, 14.876], [7.644, 0.094, 15.024], [3.833, 0.09, 14.936], [3.836, 3.842, 15.085], [0.021, 3.83, 14.941], [0.038, 0.049, 17.812], [5.736, -1.85, 14.905], [9.537, 1.942, 17.807], [9.525, 5.8, 17.982], [5.753, 1.934, 17.865], [5.766, 5.809, 17.982]]}}], "notes_on_the_results": {"why_null": "Values of rough_electron_barriers_at_the_semiconductors_upper_and_lower_faces_from_the_field_in_its_middle_eV that aren't known to be sound are left out.", "notes": ["in cells 1 and 2 the two interfaces together are rich in the semiconductor's anions, as the search could choose among a face's endings and add atoms; a real contact with fewer to draw on could have another barrier", "in cells 1 and 2 none of the contact's atoms is clear of the semiconductor's, so the Fermi level is the reacted layer's, which needn't be a metal", "in all of its cells the two crystals have mixed, so the interface isn't abrupt: the barrier there is that of the mixed layer found, and not of the contact's own crystal and face, and the interface energy includes the heat of that reaction, as far as this thin cell and short search let it go", "the search could add or remove atoms at the chemical potentials given, as if from a reservoir, and the interface energy includes what that gained; had the two crystals been their only source, with pure elements left over, the same cells would give −4.63 J/m², or less if those elements reacted in turn", "in cell 1 the thin contact has sheared, changed its structure or lost its order, as most atoms in its middle have left its crystal's sites, and the interface energy includes what that gained", "the calculated gap is 0.2 to 0.4 eV narrower than the measured one"]}, "run_times": ["structure search with the learned potential PET-MAD, 4 runs (98 to 143 atoms): 382 to 632 s each on 16 vCPUs (AMD EPYC, Intel Xeon).", "r²SCAN relaxation in our DFT code, 2 runs (98 to 119 atoms): 249 to 407 s each on 16 vCPUs (AMD EPYC).", "r²SCAN single point in our DFT code (119 atoms): 465 s on 16 vCPUs (AMD EPYC).", "r²SCAN relaxation of a contact's cell in our DFT code, 2 runs (98 atoms): 100 to 505 s each on 16 vCPUs (Intel Xeon).", "r²SCAN single point of a contact's cell in our DFT code (98 atoms): 66 s on 16 vCPUs (Intel Xeon).", "r²SCAN single point of the bulk semiconductor in our DFT code (2 atoms): 4 s on 16 vCPUs (AMD EPYC).", "r²SCAN single points of the bulk references in our DFT code, 3 runs (2 to 32 atoms): 4 to 14 s each on 16 vCPUs (AMD EPYC).", "r²SCAN single points of the bulk references in our DFT code (1 atoms): 3 s on 8 vCPUs (AMD EPYC)."]}